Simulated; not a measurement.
{"material": "amorphous SiO₂/largely crystalline HfO₂ with an oxide layer of 75% Mo and 25% In", "family": "dipole layers between amorphous silica and largely crystalline hafnia", "design": {"dopant": "Mo", "codopant": "In", "share": 25}, "added_cations_1e14_per_cm2": {"In": 1.81, "Mo": 5.44}, "method": "Learned potentials made this structure. NEP89 quenched the two films, and PET-MAD relaxed them, and then, with every mass set to 25 u, melted the middle of the stack at 5000 K, held it at 3200 K for 4.5 ps, cooled it to 1400 K in 9 ps and then to 100 K, and relaxed it. r²SCAN at 500 eV (PAW, Γ point, dipole correction) then relaxed it for up to 12 steps, towards 0.12 eV/Å. Atoms tagged 0 stayed where the potentials put them, and those tagged 2 moved as one body. The undoped stacks' and crystalline oxides' values were calculated beforehand in the DFT code, with the same PAW files. A threshold shift is the vacuum step of a blank, which is the same stack with a layer of HfO₂, less this stack's.", "check_against_measurements": "This method missed its check: for six elements, differences between mean shifts were 0.32 V off, where 0.25 was allowed and predicting no change gives 0.44. That supports a large change's direction, and not its size. The other quantities are unchecked. No measured shift was compared for In. No measured shift was compared for Mo.", "limits": "There is no silicon channel, gate metal or fixed charge, and the layer was put at the interface by hand. The potentials have no explicit long-range electrostatics. PET-MAD's energies favour large dipoles more than r²SCAN's do, so it probably exaggerates differences between layers. The slab's free faces can set its gap. The melt's height is fixed by an assumed volume for each oxide, which the added thickness mostly repeats.", "note": "This is one small glass. Its step scatters from glass to glass by 0.6 to 1.2 V, depending on the layer, so only the mean of many is a prediction. A state's shares are as the DFT code divides it among the atoms, and another division would give other shares.", "zero_of_the_shifts": "The blank only adds HfO₂ to HfO₂, which should shift nothing, yet its vacuum step lies 0.26 ± 0.05 V from that of the stack with no layer, for an unknown cause. So the zero of these shifts is unsure by about that much, and those from the blank were mostly more negative than the measured ones.", "threshold_shift_of_all_cells_V": {"mean": -0.289, "standard_error": 0.073, "cells": 125, "mean_from_the_stack_with_no_layer": -0.028}, "r2SCAN": {"vacuum_step_hafnia_less_silica_eV": -2.407, "slab_gap_eV": 1.976, "highest_filled_state_shares": {"O": 0.95, "Si": 0.03, "Hf": 0.0, "Mo": 0.0, "In": 0.02}, "lowest_empty_state_shares": {"O": 0.35, "Si": 0.01, "Hf": 0.03, "Mo": 0.62, "In": 0.0}, "threshold_shift_V": 0.762, "largest_force_left_eV_per_angstrom": 0.078, "dopants": {"In": {"effective_coordination_number": 4.23, "oxygen_bond_angstrom": 2.085, "share_of_its_oxygens_on_Si": 0.62, "share_of_its_oxygens_on_Hf": 0.25}, "Mo": {"effective_coordination_number": 4.15, "oxygen_bond_angstrom": 1.797, "share_of_its_oxygens_on_Si": 0.15, "share_of_its_oxygens_on_Hf": 0.54}}, "Si_O_Si_bridges": 43, "oxygens_on_one_Si": 10, "O_O_bonds": 0}, "structure_from_the_learned_potentials": {"cell_angstrom": [10.5, 10.5, 30.0], "elements": "O Si Si O O Si Si O O Si O O Si O O O O O Si O O O O O O O O O Si O O Si O O O Si Si O O O Si O O O Si O O Si O O Si Si Si O Si O O O O Si O O Si Si Si O Si Si O O O O O O Hf O Hf Hf O O O O Hf Hf O Hf O O O O O O Hf Hf O O Hf Hf O O Hf O O Hf Hf O O O O Hf Hf O O Hf O O Hf O O O O O Hf O O Hf O Hf O Hf O O O O Hf O O O Hf O O O O Hf O O O O O O Mo Mo O O O O Mo Mo O O O In O In Mo O O Mo O O O O O", "tags": "01110100000101101000111101010101000000001111011110100011100101011101100111221122212122111222121122112212222111121121112212121211122222121122112111111111111111111111111111111", "positions_angstrom": [[0.079, 10.281, 7.501], [5.951, 2.202, 13.679], [6.796, 5.698, 10.007], [0.965, 3.537, 9.607], [1.404, 2.57, 7.297], [6.54, 3.637, 8.82], [5.028, 10.358, 6.865], [2.867, 2.865, 5.187], [10.083, 4.404, 7.52], [9.795, 4.608, 5.909], [2.537, 8.238, 8.269], [7.555, 4.222, 10.034], [1.362, 2.436, 5.675], [6.567, 9.446, 10.669], [4.459, 0.466, 10.757], [9.0, 10.304, 5.342], [7.725, 6.999, 9.901], [5.268, 10.115, 8.444], [1.043, 3.939, 8.097], [8.203, 4.44, 5.558], [8.703, 9.175, 9.142], [5.66, 6.072, 11.113], [1.404, 1.552, 11.189], [1.062, 6.736, 10.123], [4.459, 1.349, 6.561], [0.936, 9.358, 9.903], [0.972, 0.906, 5.285], [0.534, 6.686, 12.748], [0.024, 10.211, 5.863], [10.062, 3.845, 15.167], [4.045, 9.175, 6.332], [4.742, 2.083, 10.796], [6.815, 3.069, 7.341], [0.403, 8.743, 5.342], [2.076, 5.134, 7.702], [9.358, 0.05, 8.553], [3.682, 5.298, 7.924], [0.218, 3.483, 5.148], [10.279, 6.094, 5.459], [7.656, 1.917, 5.222], [4.192, 6.673, 10.685], [8.258, 5.856, 14.377], [7.3, 3.073, 14.06], [3.413, 2.973, 10.702], [0.621, 7.326, 6.082], [3.682, 5.681, 9.508], [5.537, 2.477, 12.145], [5.087, 9.676, 9.988], [4.373, 8.248, 10.24], [2.228, 7.192, 5.871], [1.507, 6.11, 11.621], [4.264, 2.882, 6.033], [7.805, 0.562, 6.087], [8.265, 0.832, 7.632], [0.503, 0.203, 10.846], [5.65, 2.489, 9.518], [6.021, 5.207, 8.62], [6.435, 10.212, 6.083], [4.238, 3.925, 7.29], [0.853, 1.99, 17.816], [4.31, 6.599, 7.17], [9.333, 4.122, 12.42], [3.308, 7.849, 6.88], [1.808, 3.106, 10.902], [1.112, 7.951, 9.011], [9.838, 0.86, 9.86], [7.058, 3.302, 5.77], [7.923, 8.53, 10.396], [3.068, 6.607, 11.829], [5.545, 3.432, 5.153], [0.199, 7.421, 7.667], [4.858, 2.919, 14.681], [9.754, 7.038, 20.931], [4.569, 3.808, 21.185], [4.248, 3.748, 23.326], [0.366, 3.75, 24.8], [5.903, 9.051, 20.78], [3.331, 7.246, 19.491], [5.664, 5.502, 22.843], [3.134, 5.497, 23.038], [2.808, 0.246, 24.848], [2.253, 5.517, 19.205], [6.912, 1.997, 24.426], [0.794, 5.437, 20.664], [8.385, 5.498, 23.038], [6.913, 8.996, 24.426], [4.558, 1.995, 19.336], [9.773, 0.366, 21.078], [4.776, 5.548, 19.276], [8.057, 7.246, 24.85], [5.617, 3.75, 24.798], [5.661, 2.0, 22.841], [3.521, 3.867, 19.407], [1.663, 8.995, 24.428], [7.093, 7.376, 20.951], [7.497, 2.02, 19.184], [1.662, 5.496, 24.429], [4.249, 7.248, 23.327], [10.095, 2.005, 18.943], [5.856, 5.591, 15.848], [1.662, 1.997, 24.426], [0.367, 0.25, 24.799], [10.495, 6.246, 16.375], [9.5, 3.748, 23.326], [9.499, 7.249, 23.326], [0.366, 7.252, 24.802], [0.412, 2.001, 22.843], [3.418, 7.453, 17.404], [5.963, 8.554, 16.57], [7.075, 7.337, 15.387], [6.046, 5.553, 20.796], [3.135, 8.996, 23.038], [1.893, 3.636, 20.797], [8.532, 3.76, 19.499], [8.058, 0.246, 24.849], [9.809, 3.687, 21.13], [8.524, 0.254, 19.382], [9.791, 8.934, 19.339], [2.807, 7.244, 24.851], [3.134, 1.999, 23.037], [4.543, 0.217, 21.199], [8.384, 8.998, 23.038], [3.393, 0.179, 19.432], [2.808, 3.747, 24.852], [1.854, 0.282, 20.948], [9.498, 0.248, 23.325], [1.104, 3.478, 17.207], [5.975, 2.002, 20.733], [3.683, 10.475, 17.364], [4.248, 0.248, 23.325], [5.616, 0.252, 24.799], [0.414, 5.502, 22.844], [8.385, 1.999, 23.036], [5.616, 7.251, 24.802], [0.772, 8.966, 20.722], [0.413, 9.001, 22.842], [1.809, 7.21, 21.0], [8.708, 10.443, 17.315], [6.913, 5.496, 24.428], [5.663, 9.001, 22.843], [4.556, 7.267, 21.213], [7.064, 3.74, 20.951], [8.058, 3.746, 24.851], [0.755, 1.955, 20.788], [8.475, 8.583, 11.919], [3.992, 3.849, 17.338], [1.567, 4.459, 11.791], [7.739, 5.624, 19.537], [0.151, 10.164, 12.287], [10.23, 5.019, 18.923], [9.745, 10.371, 15.807], [4.493, 4.432, 15.74], [7.073, 0.254, 20.895], [7.344, 9.013, 19.2], [2.134, 8.985, 19.252], [2.061, 1.814, 18.886], [8.426, 7.504, 19.418], [8.75, 4.199, 13.982], [0.63, 0.894, 16.7], [4.654, 8.985, 19.254], [8.526, 4.166, 17.307], [10.238, 8.444, 13.265], [9.219, 0.959, 14.626], [7.032, 9.49, 13.211], [4.165, 8.892, 16.622], [8.419, 7.178, 17.725], [8.449, 8.841, 14.782], [10.201, 4.719, 17.004], [0.399, 9.162, 15.184], [6.168, 0.647, 13.919], [3.62, 8.936, 15.037], [3.179, 5.218, 15.064], [6.12, 7.782, 13.833]]}, "structure_after_r2SCAN": {"cell_angstrom": [10.5, 10.5, 30.0], "elements": "O Si Si O O Si Si O O Si O O Si O O O O O Si O O O O O O O O O Si O O Si O O O Si Si O O O Si O O O Si O O Si O O Si Si Si O Si O O O O Si O O Si Si Si O Si Si O O O O O O Hf O Hf Hf O O O O Hf Hf O Hf O O O O O O Hf Hf O O Hf Hf O O Hf O O Hf Hf O O O O Hf Hf O O Hf O O Hf O O O O O Hf O O Hf O Hf O Hf O O O O Hf O O O Hf O O O O Hf O O O O O O Mo Mo O O O O Mo Mo O O O In O In Mo O O Mo O O O O O", "tags": "01110100000101101000111101010101000000001111011110100011100101011101100111221122212122111222121122112212222111121121112212121211122222121122112111111111111111111111111111111", "positions_angstrom": [[0.079, 10.281, 7.501], [6.045, 2.094, 13.491], [6.793, 5.654, 9.974], [0.902, 3.515, 9.601], [1.404, 2.57, 7.297], [6.528, 3.6, 8.814], [5.028, 10.358, 6.865], [2.867, 2.865, 5.187], [10.083, 4.404, 7.52], [9.795, 4.608, 5.909], [2.537, 8.238, 8.269], [7.534, 4.177, 10.031], [1.362, 2.436, 5.675], [6.606, 9.37, 10.623], [4.482, 0.393, 10.757], [9.0, 10.304, 5.342], [7.726, 6.938, 9.785], [5.268, 10.115, 8.444], [1.043, 3.939, 8.097], [8.203, 4.44, 5.558], [8.696, 9.138, 9.033], [5.685, 6.045, 11.098], [1.403, 1.494, 11.162], [1.096, 6.688, 10.108], [4.459, 1.349, 6.561], [0.919, 9.307, 9.886], [0.972, 0.906, 5.285], [0.548, 6.488, 12.712], [0.024, 10.211, 5.863], [10.119, 3.692, 14.875], [4.045, 9.175, 6.332], [4.723, 2.009, 10.694], [6.815, 3.069, 7.341], [0.403, 8.743, 5.342], [2.076, 5.134, 7.702], [9.358, 0.05, 8.553], [3.682, 5.298, 7.924], [0.218, 3.483, 5.148], [10.279, 6.094, 5.459], [7.656, 1.917, 5.222], [4.215, 6.643, 10.68], [8.297, 5.733, 14.07], [7.426, 2.958, 13.722], [3.387, 2.856, 10.464], [0.621, 7.326, 6.082], [3.684, 5.654, 9.513], [5.444, 2.488, 12.053], [5.111, 9.625, 9.967], [4.394, 8.206, 10.213], [2.228, 7.192, 5.871], [1.567, 6.011, 11.576], [4.264, 2.882, 6.033], [7.805, 0.562, 6.087], [8.265, 0.832, 7.632], [0.518, 0.134, 10.845], [5.687, 2.393, 9.46], [5.994, 5.164, 8.612], [6.435, 10.212, 6.083], [4.238, 3.925, 7.29], [0.898, 1.759, 17.57], [4.31, 6.599, 7.17], [9.474, 4.034, 12.107], [3.308, 7.849, 6.88], [1.816, 3.031, 10.826], [1.121, 7.911, 9.0], [9.805, 0.785, 9.913], [7.058, 3.302, 5.77], [7.955, 8.458, 10.276], [3.092, 6.584, 11.824], [5.545, 3.432, 5.153], [0.199, 7.421, 7.667], [5.038, 2.731, 14.617], [9.812, 6.764, 20.67], [4.636, 3.535, 20.928], [4.32, 3.469, 23.061], [0.438, 3.472, 24.536], [5.942, 8.787, 20.508], [3.372, 6.974, 19.224], [5.735, 5.224, 22.578], [3.206, 5.219, 22.773], [2.88, -0.032, 24.584], [2.304, 5.239, 18.962], [6.984, 1.718, 24.162], [0.844, 5.16, 20.402], [8.457, 5.219, 22.774], [6.984, 8.718, 24.162], [4.605, 1.722, 19.073], [9.84, 0.089, 20.823], [4.829, 5.278, 19.024], [8.129, 6.967, 24.585], [5.689, 3.472, 24.534], [5.733, 1.722, 22.576], [3.562, 3.593, 19.165], [1.735, 8.716, 24.163], [7.16, 7.116, 20.697], [7.544, 1.745, 18.941], [1.734, 5.218, 24.164], [4.321, 6.969, 23.063], [10.144, 1.767, 18.694], [5.882, 5.443, 15.66], [1.734, 1.718, 24.162], [0.439, -0.028, 24.535], [10.525, 6.025, 16.169], [9.572, 3.469, 23.062], [9.571, 6.97, 23.062], [0.438, 6.973, 24.538], [0.484, 1.723, 22.578], [3.455, 7.159, 17.141], [5.961, 8.368, 16.312], [7.087, 7.152, 15.137], [6.099, 5.28, 20.532], [3.207, 8.718, 22.774], [1.95, 3.362, 20.564], [8.588, 3.492, 19.225], [8.13, -0.032, 24.584], [9.863, 3.412, 20.874], [8.556, -0.027, 19.15], [9.823, 8.654, 19.087], [2.879, 6.966, 24.586], [3.206, 1.721, 22.772], [4.598, -0.059, 20.931], [8.456, 8.72, 22.774], [3.431, -0.087, 19.161], [2.88, 3.468, 24.587], [1.913, 0.015, 20.683], [9.57, -0.03, 23.06], [1.139, 3.234, 16.938], [6.034, 1.734, 20.462], [3.649, 10.213, 17.101], [4.32, -0.03, 23.061], [5.688, -0.027, 24.534], [0.485, 5.223, 22.579], [8.456, 1.72, 22.772], [5.688, 6.972, 24.537], [0.819, 8.698, 20.451], [0.485, 8.722, 22.578], [1.86, 6.946, 20.735], [8.727, 10.199, 17.103], [6.985, 5.218, 24.163], [5.735, 8.722, 22.579], [4.618, 7.001, 20.944], [7.121, 3.476, 20.679], [8.13, 3.468, 24.586], [0.808, 1.688, 20.529], [8.578, 8.482, 11.768], [3.982, 3.643, 17.118], [1.703, 4.37, 11.75], [7.794, 5.366, 19.282], [0.247, 10.066, 12.293], [10.284, 4.756, 18.67], [9.768, 10.136, 15.612], [4.543, 4.254, 15.551], [7.124, -0.016, 20.665], [7.373, 8.752, 18.945], [2.166, 8.717, 18.986], [2.107, 1.575, 18.637], [8.461, 7.228, 19.177], [8.854, 4.1, 13.656], [0.672, 0.645, 16.481], [4.688, 8.722, 18.978], [8.568, 3.899, 17.062], [10.297, 8.282, 13.117], [9.225, 0.727, 14.439], [7.114, 9.368, 13.033], [4.159, 8.633, 16.371], [8.428, 6.959, 17.479], [8.477, 8.659, 14.621], [10.236, 4.469, 16.726], [0.435, 8.916, 15.053], [6.266, 0.542, 13.674], [3.637, 8.664, 14.778], [3.238, 4.959, 14.773], [6.165, 7.651, 13.592]]}, "run_times": ["melt and quench of 2 cells with the learned potential PET-MAD, 64 runs (173 atoms): 3,303 to 6,552 s each on 4 vCPUs (AMD EPYC).", "r²SCAN relaxation, 128 runs (173 atoms): 122 to 1,024 s each on 16 vCPUs (AMD EPYC, Intel Xeon).", "HSE06 single point, 3 runs (173 atoms): 577 to 1,211 s each on 16 vCPUs (AMD EPYC, Intel Xeon)."]}